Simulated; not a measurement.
{"formula": "BaSrGaSi", "space_group": "Amm2", "property": "electric field gradients and quadrupole couplings", "method": {"name": "r²SCAN", "program": "dft", "known_error": "In our tests on 74 crystals, 83 quadrupole couplings of various elements lay typically 10% from the measured ones, and within 25% four times in five, though small ones can be far off."}, "notes": ["The gradients are for atoms at rest. Vzz is the tensor's principal value of largest size. A coupling is the size of eQVzz/h, for the isotope's tabulated quadrupole moment Q (Stone, IAEA, INDC(NDS)-0833, 2021)."], "caution": "Some of these results are doubtful; see the notes after them.", "structure": {"cell": {"a": 4.268, "b": 4.823, "c": 12.428}, "sites": [["Ba", "2a", 0, 0, 0], ["Sr", "2b", 0.5, 0, 0.2768], ["Ga", "2a", 0, 0, 0.7055], ["Si", "2b", 0.5, 0, 0.5888]], "relaxed_in": "r²SCAN", "starting_structure": "a calculated one from the Alexandria database"}, "values": {"sites": {"Ba": {"Vzz_1e21_V_per_m2": 2.93, "asymmetry": 0.25, "isotope": "137Ba", "quadrupole_coupling_size_MHz": 16.7, "highest_NQR_line_MHz": 8.46}, "Sr": {"Vzz_1e21_V_per_m2": -3.1, "asymmetry": 0.57, "isotope": "87Sr", "quadrupole_coupling_size_MHz": 22.9, "highest_NQR_line_MHz": 3.71}, "Ga": {"Vzz_1e21_V_per_m2": -2.61, "asymmetry": 0.89, "Vzz_axis": "along c", "isotope": "69Ga", "quadrupole_coupling_size_MHz": 10.8, "highest_NQR_line_MHz": 6.05}, "Si": {"Vzz_1e21_V_per_m2": -1.99, "asymmetry": 0.32}}}, "ground_state": {"method": "r²SCAN", "program": "dft", "energy_above_hull_meV_per_atom": 33, "magnetic_order": "none"}, "notes_on_the_results": {"notes": ["By Löwdin's projections, Ga's p orbital along the axis of Vzz holds 0.84 electrons, and the two across it 0.76 each on average. These counts move charge from anions to cations, so they compare only between sites with like neighbours, and to about 0.03 electron. In our tests an imbalance of under 0.2 electron followed the gradient poorly.", "At Ba, Sr and Si, a coarser mesh of k-points may change the gradient by up to a quarter, or by 0.04 × 10²¹ V/m² where it is small.", "Where the asymmetry is near 1, Vzz's sign and axis say little."]}, "run_times": {"this_property": ["r²SCAN single point with electric field gradients, 2 runs (4 atoms): 15 s (3,234 k-points) and 42 s (7,800 k-points) on 16 vCPUs (AMD EPYC).", "r²SCAN single point (4 atoms, 1,760 k-points): 41 s on 4 vCPUs (AMD EPYC).", "Together these used 18 vCPU-minutes."]}}